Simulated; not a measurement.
{"formula": "LiTl2CrCl6", "space_group": "P-3m1", "property": "relaxed structure and formation energy", "method": {"name": "r²SCAN+U+rVV10 (U = 1 eV on Cr)", "program": "our DFT code", "known_error": "On oxides and halides with a U in our tests, it missed measured formation enthalpies by 0.03 eV per atom and volumes by 2% on average. Its competing phases and elements may have used any of our builds. Put on one zero, their energies agreed within 0.13 meV per atom in nine of ten, but about one magnetic run in fifty ended in another state."}, "notes": ["A learned potential took the relaxation's first steps, and DFT finished it. No distortion of lower symmetry was looked for, except any that an order of spins or orbitals brings, so the crystal may be unstable against one.", "The values with spin–orbit coupling rest on a further run, with no atom moved and the spins started along c. All the others leave it out. In our tests on six compounds, our DFT code and VASP differed by 0.01 eV per atom on average in the coupling's effect on the formation energy.", "The hull is built from a list of measured and predicted phases of these elements, in the same method. Most of those were relaxed by a learned potential and then loosely by DFT, which in a few left the potential's cell as it was.", "The energies of the metals with a U, and of O₂, F₂ and Cl₂, each have a shift that is fitted to measured formation enthalpies.", "The formation energy is relative to bcc Li, hcp Tl, Cr's fitted energy and Cl₂'s fitted energy.", "Our list of phases has no other structure of this formula, so none was compared.", "Its gap is called direct or indirect in the zone of the magnetic cell, which is twice as large as the crystal's primitive cell and folds its bands.", "In our tests on five chlorides and bromides, the gap in r²SCAN with a U was up to 1.5 eV too narrow.", "r²SCAN+U+rVV10 can choose the wrong magnetic order, or give one to a crystal that really has none."], "values": {"formation_energy_eV_per_atom": -1.482, "energy_above_hull_meV_per_atom": 0, "band_gap_eV": 2.84, "gap_is_direct": false, "least_direct_gap_eV": 2.86, "density_g_per_cm3": 4.76, "volume_Å3_per_atom": 23.75, "magnetic_order": "antiferromagnetic", "kind_of_order_is_decided_in_this_method": true, "net_moment_μB_per_formula_unit": 0.0, "formation_energy_with_spin_orbit_eV_per_atom": -1.443, "band_gap_with_spin_orbit_eV": 2.83, "dimensions_of_bonding": 3, "is_polar": false, "nearest_neighbours_Å": {"Cr–Cl": 2.35, "Li–Cl": 2.48, "Tl–Cl": 3.36}, "neighbours": {"Li": "6 Cl at 2.48 Å [LiCl₆ octahedron, angles 84 to 96°]", "Tl": "12 Cl (3 at 3.36, 6 at 3.41 and 3 at 3.82 Å)", "Cr": "6 Cl at 2.35 Å [CrCl₆ octahedron]", "Cl": "1 Cr at 2.35 Å, 1 Li at 2.48 Å and 4 Tl (1 at 3.36, 2 at 3.41 and 1 at 3.82 Å)"}, "shortest_distances_of_other_pairs_Å": {"Li–Cr": 2.96}, "lowest_mixture_of_other_formulas": [{"formula": "Tl3Cr2Cl9", "space_group": "P6_3/mmc", "share_of_atoms": 0.7, "formation_energy_eV_per_atom": -1.353, "structure_is_from": "Alexandria"}, {"formula": "LiCl", "space_group": "Fm-3m", "share_of_atoms": 0.2, "formation_energy_eV_per_atom": -2.07, "structure_is_from": "the Materials Project"}, {"formula": "TlCl", "space_group": "Pm-3m", "share_of_atoms": 0.1, "formation_energy_eV_per_atom": -1.158, "structure_is_from": "the Materials Project"}], "energy_above_that_mixture_meV_per_atom": -5}, "structure": {"cell": {"a": 6.809, "c": 5.917}, "sites": [["Li", "1a", 0, 0, 0], ["Tl", "2d", "1/3", "2/3", 0.2791], ["Cr", "1b", 0, 0, 0.5], ["Cl", "6i", 0.162, 0.838, 0.7322]], "relaxed_in": "r²SCAN+U+rVV10 (U = 1 eV on Cr)", "before_relaxation": {"source": "a calculated one, made by putting other elements into a structure from the Materials Project or the Crystallography Open Database and relaxing it with the learned potential PET-OMat", "space_group": "P-3m1", "cell": {"a": 7.069, "c": 6.142}, "sites": [["Li", "1a", 0, 0, 0], ["Tl", "2d", "1/3", "2/3", 0.3188], ["Cr", "1b", 0, 0, 0.5], ["Cl", "6i", 0.1559, 0.8441, 0.7263]]}}, "notes_on_the_results": {"notes": ["Through its 6 Cl, Li shares faces with 6 Tl and 2 Cr, and corners with 6 Tl. Through its 12 Cl, Tl shares faces with 3 Li, 8 Tl and 3 Cr, and corners with 3 Li, 6 Tl and 3 Cr. Through its 6 Cl, Cr shares faces with 2 Li and 6 Tl, and corners with 6 Tl.", "Occupations of the d shells' natural orbitals, out of 1 for each spin, with U = 1 eV on Cr: Cr, majority 0.99 × 3, 0.38 × 2 and minority 0.26 × 2, 0.09, 0.08 × 2."]}, "run_times": {"relaxation_and_ground_state": ["Our DFT code, r²SCAN+U+rVV10 single point, 4 runs (spin-polarised): from 7 s (10 atoms, 48 k-points) to 11 s (20 atoms, 18 k-points, light settings) on 4 vCPUs, summing to 34 s.", "Our DFT code, r²SCAN+U+rVV10 single point, 2 runs (20 atoms, 24 k-points, spin-polarised, light settings): 7 to 8 s each on 16 vCPUs (Intel Xeon).", "Our DFT code, r²SCAN+U+rVV10 relaxation, 4 runs (spin-polarised): from 7 s (10 atoms, 180 k-points, 2 steps) to 31 s (20 atoms, 144 k-points, 2 steps) on 16 vCPUs (Intel Xeon), summing to 71 s.", "Our DFT code, r²SCAN+U+rVV10 single point (10 atoms, 36 k-points, light settings): 7 s on 4 vCPUs (AMD EPYC).", "Our DFT code, r²SCAN+U+rVV10 single point with band energies, 4 runs (20 atoms, spin-polarised): from 13 s (18 k-points, bands at 11 k-points) to 62 s (144 k-points, bands at 68 k-points) on 16 vCPUs (Intel Xeon), summing to 2.2 min.", "Our DFT code, r²SCAN+U+rVV10+SOC single point with band energies (20 atoms, 18 k-points, bands at 11 k-points): 36 s on 16 vCPUs (Intel Xeon).", "Together these used 71 vCPU-minutes."]}}